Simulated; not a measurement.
{"formula": "NbFeSb", "space_group": "F-43m", "property": "sound speeds, the Debye temperature, and rough estimates of the thermal conductivity", "method": {"name": "Christoffel's equation for sound, starting from the crystal as relaxed in PBE+D3", "program": "dft", "run_in": "PBE+D3", "by_quantity": ["Debye temperature, longitudinal speed of sound, transverse speed of sound: PBE+D3, from the elastic constants"], "in_general": "The elastic constants, from strained cells in the ground state's own method, give the speeds and the Debye temperature. Cahill's model gives the conductivity of a glass, and Slack's formula a rough one for the crystal, with no scattering calculated and the anharmonicity guessed from Poisson's ratio. In our test on 51 measured crystals, with r²SCAN's elastic constants, Slack's was typically off by a factor of 2.6, either way. The ground state's own program gives the stresses. Our own scripts fit the elastic constants to them, and apply the published formulas."}, "values": {"longitudinal_sound_speed_of_a_polycrystal_in_km/s": 5.83, "shear_sound_speed_of_a_polycrystal_in_km/s": 3.17, "Debye_mean_of_the_sound_speeds_in_km/s": 3.52, "highest_sound_speed_in_any_direction_in_km/s": 6.21, "lowest_sound_speed_in_any_direction_in_km/s": 2.87, "acoustic_impedance_of_a_polycrystal_in_MRayl": 51.1, "Debye_temperature_from_the_elastic_constants_in_K": 407, "least_lattice_thermal_conductivity_at_300_K_by_Cahill's_model_in_W/(m_K)": 0.9, "lattice_thermal_conductivity_at_300_K_by_Slack's_formula_in_W/(m_K)": 26.7}, "structure": {"cell": {"a": 5.896}, "sites": [["Nb", "4a", 0, 0, 0], ["Fe", "4c", 0.25, 0.25, 0.25], ["Sb", "4b", 0.5, 0.5, 0.5]], "relaxed_in": "PBE+D3", "starting_structure": "a calculated one from the Materials Project"}, "notes_on_the_results": {"notes": ["Sound, from the elastic constants by the DFT code's PBE+D3: in a polycrystal 5.83 km/s lengthwise and 3.17 in shear, from a bulk modulus of 181 GPa, a shear modulus of 88.2 GPa and a density of 8.77 g/cm³. Its acoustic impedance is 51.1 MRayl.", "The three waves' speeds in km/s are 6.21, 2.87 and 2.87 along a. Over all directions they range from 2.87 to 6.21.", "Debye temperature: 407 K, from a mean speed of 3.52 km/s, which is over the single crystal's directions and weights the slowest waves most.", "Cahill's model gives 0.90 W/(m K) at 300 K for the conductivity that its lattice would have as a glass, which is roughly the least that it could have.", "Slack's formula gives 27 W/(m K) at 300 K, for 3 atoms in the primitive cell and a Grüneisen parameter of 1.71, which is only guessed from Poisson's ratio, 0.29. No scattering of phonons was calculated."]}, "run_times": {"this_calculation": ["PBE+D3 relaxation in a fixed cell for the elastic constants, 2 runs (3 atoms, 1,024 k-points, 3 steps): 10 s each on 4 vCPUs (AMD EPYC)."]}}